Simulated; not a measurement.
{"formula": "Pt2Ge3", "space_group": "Pnma", "property": "electric field gradients and quadrupole couplings", "method": {"name": "r²SCAN", "program": "our DFT code", "known_error": "In our tests on 74 crystals, 83 quadrupole couplings of various elements lay typically 10% from the measured ones, and within 25% four times in five, though small ones can be far off."}, "notes": ["The gradients are for atoms at rest. Vzz is the tensor's principal value of largest size. A coupling is the size of eQVzz/h, for the isotope's tabulated quadrupole moment Q (Stone, IAEA, INDC(NDS)-0833, 2021). A site's number counts its element's sites in the structure's order.", "Spin–orbit coupling is left out, which can move the gradients at and beside Pt. In our tests it moved some heavy elements' by next to nothing, and Bi's in Bi₂Se₃ by over half."], "caution": "Some of these results are doubtful; see the notes after them.", "structure": {"cell": {"a": 16.409, "b": 3.452, "c": 6.213}, "sites": [["Pt", "4c", 0.0066, 0.25, 0.1964], ["Pt", "4c", 0.3295, 0.25, 0.2077], ["Ge", "4c", 0.0707, 0.25, 0.562], ["Ge", "4c", 0.2682, 0.25, 0.8402], ["Ge", "4c", 0.3883, 0.25, 0.5885]], "relaxed_in": "r²SCAN", "starting_structure": "a calculated one from the Materials Project"}, "values": {"sites": {"Pt1": {"Vzz_1e21_V_per_m2": null}, "Pt2": {"Vzz_1e21_V_per_m2": null}, "Ge1": {"Vzz_1e21_V_per_m2": -8.18, "asymmetry": 0.46, "Vzz_axis": "towards a neighbouring Pt", "isotope": "73Ge", "quadrupole_coupling_size_MHz": 38.8, "highest_NQR_line_MHz": 6.35}, "Ge2": {"Vzz_1e21_V_per_m2": -7.83, "asymmetry": 0.44, "Vzz_axis": "at 28° to its shortest bond (to Pt)", "isotope": "73Ge", "quadrupole_coupling_size_MHz": 37.1, "highest_NQR_line_MHz": 6.09}, "Ge3": {"Vzz_1e21_V_per_m2": 11.2, "asymmetry": 0.81, "Vzz_axis": "along b", "isotope": "73Ge", "quadrupole_coupling_size_MHz": 53.1, "highest_NQR_line_MHz": 8.36}}}, "ground_state": {"method": "r²SCAN", "program": "our DFT code", "energy_above_hull_meV_per_atom": 0, "magnetic_order": "none"}, "notes_on_the_results": {"notes": ["In 10²¹ V/m², Vzz comes out as +13.1 (asymmetry 0.14) at Pt1 and +21.7 (asymmetry 0.28) at Pt2. That isn't given as a value, since it's what is left of large parts that cancel, on which our codes have disagreed.", "By Löwdin's projections, Ge1's p orbital along the axis of Vzz holds 0.96 electrons, and the two across it 0.84 each on average; Ge2's p orbital along the axis of Vzz holds 0.96 electrons, and the two across it 0.82 each on average; Ge3's p orbital along the axis of Vzz holds 0.77 electrons, and the two across it 0.96 each on average. These counts move charge from anions to cations, so they compare only between sites with like neighbours, and to about 0.03 electron. So small an imbalance says little about the gradient.", "Where the asymmetry is near 1, Vzz's sign and axis say little.", "The remaining notes are on the crystal's structure and ground state.", "An estimate puts this formula's other structure higher. It rests on a stored DFT result in ABINIT's r²SCAN, shifted by a fit to the scale of our DFT code's r²SCAN. Only the shift depends on a structure that a learned potential relaxed."]}, "run_times": {"this_property": ["Our DFT code, r²SCAN single point with electric field gradients, 2 runs (20 atoms): 13 s (294 k-points) and 17 s (528 k-points) on 16 vCPUs (AMD EPYC).", "Our DFT code, r²SCAN single point (20 atoms, 294 k-points): 17 s on 16 vCPUs (AMD EPYC).", "Together these used 13 vCPU-minutes."]}}